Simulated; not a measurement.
{"formula": "C6H8O4Zn", "space_group": "P2/c", "property": "orbital make-up of the electronic states", "method": {"name": "r²SCAN+rVV10, with Löwdin's projections of the states", "program": "our DFT code", "known_error": "In our tests on 61 crystals, our DFT code and VASP agreed within 0.05 eV on a centre and 1 point on a share nine times in ten, but another choice of orbitals often changes a share by 10 to 60% of itself, and typically moves a centre by 0.1 eV, or by 0.3 for an early metal's d and 0.7 for a metal's p."}, "notes": ["Our DFT code projects the states on free atoms' orbitals, made orthogonal by Löwdin's method, and our own script averages over energy, so counts and shares are approximate.", "A shell's centre is the mean energy of the middle 80% of its filled states, over all its element's atoms, and its marks are the means around their 10% and 90% points. Its count includes its share of the bonds, so a formally empty shell has one too.", "What a shell has below the lowest energy that is counted, as in the 2s bands of N, O and F, is left out, so its count can be short.", "In our tests against measurement (in arXiv:1505.05245 and arXiv:2007.11150), r²SCAN put the d states of Zn and Cd 1.6 to 3.2 eV too high.", "Energies are from the valence-band top, and states are counted down to −12 eV, or −17 for Zn 3d. A shell may have gaps between its marks, so its centre is a mean and needn't be a level. Weight in a distant band can pull a mark far out, and the centre too.", "The shares of the highest filled and the lowest empty state are means over any states that are degenerate with them. Those within 0.3 eV can differ, since a flatter band nearby can outweigh that state.", "The rest of the states lies in shells that aren't named, such as most elements' outer s, or in no orbital, as between the atoms. Most metals' empty p shells aren't projected on, so their neighbours' counts and shares take in part of that weight.", "The remaining notes are on the crystal's structure and ground state.", "The gap in r²SCAN+rVV10 is typically 20 to 30% too narrow, by our tests."], "structure": {"cell": {"a": 15.873, "b": 4.741, "c": 9.132, "beta": 90.78}, "sites": [["Zn", "4g", 0.244, 0.0382, 0.2095], ["H", "4g", -0.0035, 0.2788, 0.8778], ["H", "4g", 0.0645, 0.2648, 0.0297], ["H", "4g", 0.0626, 0.248, 0.3083], ["H", "4g", 0.1321, 0.2802, 0.4546], ["H", "4g", 0.362, 0.4492, 0.0946], ["H", "4g", 0.4228, 0.1464, 0.1185], ["H", "4g", 0.4421, 0.4231, 0.3704], ["H", "4g", 0.5011, 0.2667, 0.8842], ["C", "4g", 0.0309, 0.4112, 0.9564], ["C", "4g", 0.0943, 0.4056, 0.3773], ["C", "4g", 0.1552, 0.4369, 0.7828], ["C", "4g", 0.3357, 0.1256, 0.9429], ["C", "4g", 0.3979, 0.2899, 0.0344], ["C", "4g", 0.4686, 0.426, 0.9493], ["O", "4g", 0.1443, 0.1751, 0.7639], ["O", "4g", 0.2167, 0.4371, 0.2245], ["O", "4g", 0.2722, 0.0116, 0.0019], ["O", "4g", 0.3468, 0.1037, 0.8066]], "relaxed_in": "r²SCAN+rVV10", "starting_structure": "a measured one from the Crystallography Open Database"}, "values": {"filled_shells": {"Zn 3d": {"electrons_per_atom": 9.9, "centre_eV": -3.78, "lower_mark_eV": -5.5, "upper_mark_eV": -2.1}, "H 1s": {"electrons_per_atom": 0.7, "centre_eV": -4.0, "lower_mark_eV": -9.0, "upper_mark_eV": -1.4}, "C 2p": {"electrons_per_atom": 2.7, "centre_eV": -4.11, "lower_mark_eV": -7.9, "upper_mark_eV": -1.4}, "O 2p": {"electrons_per_atom": 4.8, "centre_eV": -3.0, "lower_mark_eV": -7.2, "upper_mark_eV": -0.3}}, "shares_within_0.3_eV_of_the_valence_band_top_percent": {"O 2p": 76, "Zn 3d": 10, "C 2p": 10, "H 1s": 1, "the rest": 2}, "shares_within_0.3_eV_of_the_conduction_band_bottom_percent": {"C 2p": 47, "O 2p": 29, "H 1s": 13, "the rest": 11}, "shares_of_the_highest_filled_state_percent": {"O 2p": 78, "Zn 3d": 13, "C 2p": 7, "H 1s": 1, "the rest": 2}, "shares_of_the_lowest_empty_state_percent": {"C 2p": 42, "O 2p": 25, "H 1s": 22, "the rest": 11}}, "ground_state": {"method": "r²SCAN+rVV10", "program": "our DFT code", "energy_above_hull_meV_per_atom": 94, "magnetic_order": "none"}, "run_times": {"this_property": ["Our DFT code, r²SCAN+rVV10 single point with density of states (76 atoms, 54 k-points, 288-point k-mesh for the density of states): 2.6 min on 16 vCPUs (AMD EPYC)."]}}